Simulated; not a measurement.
{"formula": "Ba12In3O4", "space_group": "Im-3", "property": "optical response and colour of a metal", "method": {"name": "r²SCAN+rVV10", "program": "dft", "known_error": "In our tests on 21 metals, its reflectance near 633 nm missed the measured one by 4 percentage points in the median, but by 19 to 28 in copper, TiN and AuAl₂, and in an earlier test by 38 in VN."}, "notes": ["The spectrum is that of independent particles, without local fields or spin–orbit coupling. The free electrons' damping isn't calculated, but taken as 0.1 eV. The transitions between bands are smeared by 0.1 eV, and their lifetimes, which would smooth peaks and dips, are left out.", "A reflectance is a flat surface's at normal incidence, and the colour is that of its mirror reflection in daylight. They and ε are means over polarisations. The film is free-standing and has that mean ε, and the sunlight is AM1.5G. The sphere is far smaller than the wavelength, and a value for a range is a mean over photon energy.", "The lowest plasmon is taken as the first energy at which ε₁ rises through zero with an ε₂ under 2, or under 5 if that zero is sharp. The strongest peak of energy loss can lie far higher."], "values": {"unscreened_plasma_energy_of_free_electrons_eV": 1.71, "lowest_plasmon_eV": 5.99, "interband_onset_eV": null, "reflectance_percent": {"450 nm": 39, "550 nm": 39, "633 nm": 37, "650 nm": 38}, "permittivity_at_633_nm": {"ε1": 1.7, "ε2": 8.9}, "interband_ε2": {"0.5 eV": 31, "0.75 eV": 24, "1 eV": 18, "1.25 eV": 12, "1.5 eV": 8.6, "2 eV": 8.9, "3 eV": 5.2, "5 eV": 2.9}, "colour_CIELAB": {"L*": 68, "a*": -1, "b*": 0, "C*": 1}, "sunlight_absorbed_by_an_opaque_piece_percent": 58, "daylight_through_a_10_nm_film_percent": 45, "absorption_of_a_small_sphere_in_water_um2_per_um3": {"400 to 700 nm": 28, "700 to 1350 nm": 11}, "mean_interband_ε2_from_800_to_2500_nm": 18}, "structure": {"cell": {"a": 10.962}, "sites": [["Ba", "24g", 0, 0.2431, 0.2658], ["In", "6b", 0, 0.5, 0.5], ["O", "8c", 0.25, 0.25, 0.25]], "relaxed_in": "r²SCAN+rVV10", "starting_structure": "a calculated one from the Alexandria database"}, "ground_state": {"method": "r²SCAN+rVV10", "program": "dft", "energy_above_hull_meV_per_atom": 20, "magnetic_order": "none"}, "notes_on_the_results": {"notes": ["The mean ε₁ first rises through zero at 0.37 eV, but with an ε₂ of 33 that is too damped to count as a plasmon. The lowest zero that is sharp, or has little loss, is the plasmon at 5.99 eV.", "Up to 8 eV, the mean ε₂ of the transitions between bands has a local peak of 5.5 at 4.2 eV. It is already over 1 at 0.3 eV, the lowest energy that is looked at, so no onset is given. A clear window, in which it stays under 1 just above the plasmon, is looked for only where the plasmon lies under 5 eV.", "Between 0.5 and 5 eV, a small sphere of it in water absorbs with its most prominent peak at 4.96 eV, where its cross-section for each volume is 104 μm² per μm³ and ε is −1.0 + 3.0i. The sphere's plasmon needs ε₁ near −3.5 and a small ε₂."]}, "run_times": {"this_property": ["r²SCAN+rVV10 single point with independent-particle optics (19 atoms, 5×5×5 k-mesh, 234 empty bands): 24 min on 16 vCPUs (AMD EPYC)."]}}